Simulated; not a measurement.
{"fragment": "BH", "formula": "BH", "covered_by": "F*, 14 in the cell, or 13.9 a nm²", "face": "Rh(111)", "about": "Part of a network of reactions for the thermal atomic layer deposition of Rh on itself. The slab was cut from the crystal at rev-vdW-DF2's lattice (a = 3.811 Å), and is 6.6 Å thick, with its lowest 50% of atoms held. In rev-vdW-DF2's tests of this slab with Cl, CO and an adatom, a finer k-mesh than the energies' moved an energy of adsorption by up to 0.01 eV (0.6%), a wider cell (where the site was the same) by 0.04 eV (2.1%), and more held layers by 0.06 eV (3.0%), where the percentages are of those energies' mean size. The clean slab has no moment in rev-vdW-DF2, but r²SCAN+rVV10 has a magnetic state that is 3 meV an atom lower, which isn't used.", "method": "Plane-wave PAW DFT in our DFT code. rev-vdW-DF2 made the structures and vibrations, from starts that learned potentials proposed, and r²SCAN+rVV10, optB88-vdW and RPBE are single points on those structures. optB88-vdW is close kin to rev-vdW-DF2, so their agreement shows little. RPBE has no dispersion, so it binds large fragments too weakly, to the slab and to each other. A star marks what is adsorbed. Energies are electronic, with no zero-point energy unless they say so. PET-MAD ran with D3 dispersion. The slab is Rh64, with its lowest 32 atoms held, in a cell of 1.01 nm² by 22.5 Å, with a dipole correction. Its k-mesh is 2×2 shifted for structures and 3×3 shifted for energies, which are extrapolated from a Gaussian smearing of 0.2 eV. Each energy had a search for lower electronic states. rev-vdW-DF2's also tested for a magnet, and the other methods have spin only where it found one. In a bond or a structure the slab's atoms are marked (s) and the layer's (l), and z is from the slab's highest atom under the layer alone. Atoms count as bonded within 1.22 times the sum of their covalent radii plus 0.1 Å, and hollows of different stacking aren't told apart. Wavenumbers are with the slab held still, so by the reduced mass the stretch of a bond to one of its atoms is too low, by up to about half where that atom is much the lighter. The layer is held still too, so the stretch of a heavy atom's bond to one of its light atoms can be several times too low. The layer's copies are spectators, and whatever the equation names is added to them. Every structure has that same count, which stay whole on the slab but are arranged anew, and its energy is taken against the layer alone, as its own search arranged it, which needn't be the lowest way. What is added can squeeze the spectators into the rest of a small cell, which can cost more than on a wide face at this coverage. Only a metal atom that is added, bare or in a complex, may bond to spectators, and not if one of its ligands is their like. Any other bond to one counts as another species, and so as another step. Whether such a layer would form, or last at a process's temperature, isn't tested here.", "the_layer_alone_in_rev-vdW-DF2": {"copies_by_their_bonds": {"F to 1 Rh": 5, "F to 2 Rh": 5, "F to 3 Rh": 4}}, "known_errors": ["Against 9 binding energies of H, O and small molecules on Ru, Rh and Ir, derived from measurements, the mean absolute error was 0.33 eV (29% of the mean size) in rev-vdW-DF2, 0.49 (43%) in r²SCAN+rVV10, 0.33 (29%) in optB88-vdW and 0.29 (25%) in RPBE. In rev-vdW-DF2, all of them were too strong. RPBE's error is mostly that of NH₃ and two alkanes, which it binds too weakly or not at all. In rev-vdW-DF2, 7 differences between them of over 0.2 eV (0.61 on average) were 25% off, and 100% had the right sign. So rev-vdW-DF2 missed our pass mark (0.2 eV and 25%, with differences under 50% off and 85% right in sign). Trends between faces are barely tested. No measured case had a halogen, a precursor or a large ligand, or was on Mo or a compound.", "That check is of clean faces. Among spectators only two values were checked, water's binding among O on Ru and CO's barrier to burning among O on Rh (with 0.44 of a layer, against the measured 0.5), and the mean absolute error was 0.18 eV (20% of the mean size) in rev-vdW-DF2, 0.33 (37%) in r²SCAN+rVV10, 0.18 (21%) in optB88-vdW and 0.27 (30%) in RPBE. These are too few for a pass.", "A lower arrangement may exist. A fragment that is no step's reactant has seldom had such a start.", "Of 161 random states and tops on covered faces, a search twice as long from another seed found one lower by over 0.1 eV for 29 (18%), by 1.12 eV at most, and only a higher one for 25. It found one for 1 of the 2 that had none.", "In 14 random cases with no spin in the narrower cells, VASP's r²SCAN+rVV10 gave the saddles' heights over their two ends within 0.008 eV of this program's on average (1.0% of their mean size), and 0.04 eV at worst."], "search": "The learned potential PET-MAD relaxed 72 starts, and then 32 changes to the lowest. Some were set aside, as it bonded to a spectator (39 starts); a spectator rose out of contact with the slab (25 starts). Another learned potential relaxed the lowest again. DFT relaxed 3 of the proposed structures.", "reaction": "BH3(g) → BH* + H2(g)", "its_energy_eV": {"covered": {"rev-vdW-DF2": -0.78, "r²SCAN+rVV10": -1.03, "optB88-vdW": -0.66, "RPBE": -0.01, "range": "1.02 eV, 165% of their mean size (0.37 eV without RPBE)", "signs": "too near zero to tell"}, "clean": {"rev-vdW-DF2": -1.96, "r²SCAN+rVV10": -2.1, "optB88-vdW": -1.84, "RPBE": -1.61}}, "rise_from_the_clean_face_eV": {"rev-vdW-DF2": 1.18, "r²SCAN+rVV10": 1.07, "optB88-vdW": 1.18, "RPBE": 1.6, "range": "0.53 eV, 42% of their mean size (0.11 eV without RPBE)", "signs": "agree"}, "in_rev-vdW-DF2": {"bonded": "B to 3 Rh", "bonded_on_the_clean_face": "B to 3 Rh", "bonds_to_the_slab_Å": {"B1–Rh(s)": [2.06, 2.07, 2.08]}, "own_bonds_Å": {"B1–H2": 1.2}, "bader_charge_e": 0.47, "bader_charges_e": {"B1": 0.93, "H2": -0.45}, "work_function_eV": {"the_layer_alone": 8.38, "with_it": 8.03}, "wavenumbers_cm-1": "344 345 552 602 611 2615", "to_the_nearest_spectators_Å": ["B1–F(l) 2.87", "B1–F(l) 2.87", "B1–F(l) 2.94"], "structure_Å": "B1 0.00 0.00 1.33; H2 0.00 -0.01 2.52; Rh(s) -1.35 -0.78 -0.04; Rh(s) 0.00 1.56 -0.04; Rh(s) 1.33 -0.77 -0.04; F(l) 0.44 2.82 1.54; F(l) -2.23 -1.79 1.54; F(l) 2.55 -1.47 1.50"}, "doubts": ["Some of these results are doubtful; see the notes after them."], "notes_on_the_results": {"doubts": ["In rev-vdW-DF2 1 of 3 starts of BH* didn't stay as they were. The lowest of those bonded to a spectator, or changed or pushed off one, 4.79 eV below the given state, which may be short-lived."]}, "run_times": ["a search for a fragment's layers with the learned potential PET-MAD (88 atoms): 1,709 s on 16 vCPUs (AMD EPYC).", "anneals by molecular dynamics, and relaxations with a learned potential, and not DFT (78 atoms): 141 s on one shared H100.", "relaxations with a learned potential, and not DFT, 2 runs (78 to 80 atoms): 2 to 5 s each on one shared H100.", "rev-vdW-DF2 relaxation of a slab in our DFT code, 7 runs (78 to 80 atoms): 59 to 418 s each on 16 vCPUs (AMD EPYC, Intel Xeon).", "rev-vdW-DF2 single point on a slab in our DFT code, with a search for lower electronic states, 3 runs (78 to 80 atoms): 27 to 416 s each on 16 vCPUs (AMD EPYC, Intel Xeon).", "a search for a fragment's poses with the learned potential PET-MAD (66 atoms): 130 s on 16 vCPUs (AMD EPYC).", "a search for a fragment's poses among spectators with the learned potential PET-MAD (80 atoms): 501 s on 16 vCPUs (AMD EPYC).", "r²SCAN+rVV10 single point on a slab in our DFT code, with a search for lower electronic states, 2 runs (78 to 80 atoms): 136 to 543 s each on 16 vCPUs (AMD EPYC, Intel Xeon).", "optB88-vdW single point on a slab in our DFT code, with a search for lower electronic states, 2 runs (78 to 80 atoms): 52 to 85 s each on 16 vCPUs (AMD EPYC, Intel Xeon).", "RPBE single point on a slab in our DFT code, with a search for lower electronic states, 2 runs (78 to 80 atoms): 30 to 64 s each on 16 vCPUs (AMD EPYC).", "rev-vdW-DF2 force constants of an adsorbate by finite differences in our DFT code (80 atoms): 193 s on 16 vCPUs (AMD EPYC)."]}